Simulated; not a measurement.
{"formula": "Sr4Pd2Au", "space_group": "Cm", "property": "plasma frequency and Fermi velocity", "method": {"name": "r²SCAN", "program": "The DFT code and BoltzTraP2 26.3.1", "known_error": "In our tests on 28 metals, its plasma frequencies missed the measured ones by 13% in the median and were mostly too high, most of all in the magnets Fe and FeSn, at 1.7 and 2.6 times the measured."}, "notes": ["BoltzTraP2 interpolated the bands from 355 irreducible k-points. The sums over the Fermi surface are at 300 K, without spin–orbit coupling. The plasma frequency is Drude's, unscreened. All electrons are taken to have one mean free path λ, which isn't calculated. Correlations that make electrons heavier are left out."], "structure": {"cell": {"a": 12.243, "b": 9.331, "c": 8.274, "beta": 109.21}, "sites": [["Sr", "2a", 0, 0, 0], ["Sr", "2a", 0.0074, 0, 0.5146], ["Sr", "2a", 0.4942, 0, -0.0004], ["Sr", "2a", 0.504, 0, 0.5115], ["Sr", "4b", 0.2244, 0.2439, 0.8672], ["Sr", "4b", 0.2409, 0.242, 0.3715], ["Pd", "2a", 0.2799, 0, 0.144], ["Pd", "2a", 0.291, 0, 0.6484], ["Pd", "4b", 0.4406, 0.2501, 0.7241], ["Au", "2a", 0.7828, 0, 0.1461], ["Au", "2a", 0.7881, 0, 0.6472]], "relaxed_in": "r²SCAN", "starting_structure": "a calculated one from the Alexandria database"}, "values": {"plasma_frequency_eV": 2.42, "rms_fermi_velocity_1e5_m_per_s": 4.28, "resistivity_times_mean_free_path_1e-16_ohm_m2": 39.1, "lowest_plasma_frequency_eV": 1.87, "highest_plasma_frequency_eV": 2.84, "resistivity_times_mean_free_path_along_best_axis_1e-16_ohm_m2": 29.4, "resistivity_times_mean_free_path_along_worst_axis_1e-16_ohm_m2": 59.7}, "ground_state": {"method": "r²SCAN", "program": "dft", "energy_above_hull_meV_per_atom": 20, "magnetic_order": "none"}, "notes_on_the_results": {"notes": ["The plasma frequency is 2.84 eV at 4° from [10−1], 2.44 at 23° from the normal to the ab plane and 1.87 along b, with a root mean square of 2.42. On their own k-mesh, these sums have 0.39 states per eV and atom at the Fermi level.", "The resistivity times λ is 29.4 × 10⁻¹⁶ Ω m² at 12° from a, 38.5 at 12° from the normal to the ab plane and 59.7 along b, with a harmonic mean of 39.1."]}, "run_times": {"this_property": ["r²SCAN single point with band energies, 5 runs (14 atoms, 100 k-points): from 27 s (bands at 55 k-points) to 68 s (bands at 320 k-points) on 16 vCPUs (AMD EPYC), summing to 4.5 min.", "BoltzTraP2, band interpolation and Boltzmann transport, 3 runs (14 atoms, 6 bands): from 2 s (55 irreducible k-points) to 3 s (355 irreducible k-points) on 4 vCPUs (AMD EPYC), summing to 7 s.", "Together these used 72 vCPU-minutes."]}}